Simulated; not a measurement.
{"formula": "CaRu2Sn2B", "space_group": "P4/mmm", "property": "optical response and colour of a metal", "method": {"name": "r²SCAN", "program": "dft", "known_error": "In our tests on 21 metals, its reflectance near 633 nm missed the measured one by 4 percentage points in the median, but by 19 to 28 in copper, TiN and AuAl₂, and in an earlier test by 38 in VN."}, "notes": ["The spectrum is that of independent particles, without local fields or spin–orbit coupling. The free electrons' damping isn't calculated, but taken as 0.1 eV. The transitions between bands are smeared by 0.1 eV, and their lifetimes, which would smooth peaks and dips, are left out.", "A reflectance is a flat surface's at normal incidence, and the colour is that of its mirror reflection in daylight. They and ε are means over polarisations. The film is free-standing and has that mean ε, and the sunlight is AM1.5G. The sphere is far smaller than the wavelength, and a value for a range is a mean over photon energy. The dip is the lowest clear local minimum from 390 to 750 nm, and its place is only rough.", "The lowest plasmon is taken as the first energy at which ε₁ rises through zero with an ε₂ under 2, or under 5 if that zero is sharp. The strongest peak of energy loss can lie far higher. Over 8 eV ε₁ often grazes zero, so the plasmon can be many eV wide, and another zero could have counted. Its energy hasn't been tested against measurement."], "structure": {"cell": {"a": 4.239, "c": 6.143}, "sites": [["Ca", "1a", 0, 0, 0], ["Ru", "2e", 0, 0.5, 0.5], ["Sn", "2h", 0.5, 0.5, 0.2318], ["B", "1b", 0, 0, 0.5]], "relaxed_in": "r²SCAN", "starting_structure": "a calculated one from the Alexandria database"}, "values": {"unscreened_plasma_energy_of_free_electrons_eV": 3.3, "least_unscreened_plasma_energy_over_polarisations_eV": 3.1, "polarisation_of_plasmon_and_onset": "along c", "lowest_plasmon_eV": 12.81, "interband_onset_eV": null, "reflectance_percent": {"450 nm": 41, "550 nm": 39, "633 nm": 43, "650 nm": 43}, "permittivity_at_633_nm": {"ε1": 5.8, "ε2": 14}, "dip_in_reflectance": {"wavelength_nm": 540, "reflectance_percent": 39}, "interband_ε2": {"0.5 eV": 9.7, "0.75 eV": 12, "1 eV": 34, "1.25 eV": 17, "1.5 eV": 14, "2 eV": 14, "3 eV": 15, "5 eV": 9.8}, "colour_CIELAB": {"L*": 70, "a*": 4, "b*": -2, "C*": 4}, "sunlight_absorbed_by_an_opaque_piece_percent": 54, "daylight_through_a_10_nm_film_percent": 34, "width_of_hyperbolic_range_eV": 0.0, "absorption_of_a_small_sphere_in_water_um2_per_um3": {"400 to 700 nm": 13, "700 to 1350 nm": 6.0}, "mean_interband_ε2_from_800_to_2500_nm": 18}, "ground_state": {"method": "r²SCAN", "program": "dft", "energy_above_hull_meV_per_atom": 42, "magnetic_order": "none"}, "notes_on_the_results": {"notes": ["The free electrons' plasma energy is 3.30 eV (3.1 across c and 3.7 along c). The plasmon is given for light polarised along c, where the crystal conducts best. That polarisation's ε₁ first rises through zero at 0.60 eV, but with an ε₂ of 27 that is too damped to count as a plasmon. The lowest zero that is sharp, or has little loss, is the plasmon at 12.81 eV.", "Up to 8 eV, the mean ε₂ of the transitions between bands has local peaks of 34 at 1.0 eV and 15 at 3.0 eV. For light polarised along c, the ε₂ of the transitions between bands is already over 1 at 0.3 eV, the lowest energy that is looked at, so no onset is given. A clear window, in which it stays under 1 just above the plasmon, is looked for only where the plasmon lies under 5 eV.", "At 633 nm, depending on the polarisation, it reflects 44% across c and 41% along c, a contrast of 4 points by the unrounded values.", "The absorption of a small sphere of it in water has no strong, clear peak between 0.5 and 5 eV, but rises to 52 μm² per μm³ by 5 eV. The sphere's plasmon needs ε₁ near −3.5 and a small ε₂.", "From 3.40 eV to 4.30 eV, ε₁ is negative for one polarisation and positive for another, and that is the widest of several such stretches. But to count as hyperbolic it has to be larger in size than ε₂ in both, and no such range is 0.05 eV wide. Within that stretch it comes nearest at 3.96 eV, where ε is 5.8 + 12i across c and −2.3 + 10i along c."]}, "run_times": {"this_property": ["r²SCAN single point with independent-particle optics (6 atoms, 500 k-points, 85 bands, k·p interpolation between the k-points): 42 s on 4 vCPUs (AMD EPYC)."]}}